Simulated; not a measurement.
{"formula": "Ca2ScZrAs4", "space_group": "P2/m", "property": "Bader charges", "method": {"name": "r²SCAN, with Bader's analysis of the density", "program": "our DFT code", "known_error": "In our tests on over 100 crystals, our DFT code's and VASP's mean charges of an element differed by 0.01 e in the median, and by about 0.3 e at most, in perchlorates, where our DFT code's match a calculation with all the electrons."}, "notes": ["A Bader charge is not an oxidation state: in a salt it's usually smaller, and in an alloy it also counts how the atoms share the space.", "Our own script averages the atoms' charges, and gives any maximum of the density on a bond between two like atoms of a non-metal or metalloid to those atoms.", "Electrons between the atoms, as in an electride, count as an atom's unless the density has a maximum there."], "values": {"mean_charges_e": {"Ca": 1.42, "Sc": 1.68, "Zr": 1.84, "As": -1.59}, "mean_basin_volumes_Å3": {"Ca": 13.8, "Sc": 11.3, "Zr": 14.5, "As": 33.1}}, "structure": {"cell": {"a": 6.889, "b": 3.976, "c": 7.16, "beta": 108.66}, "sites": [["Ca", "1a", 0, 0, 0], ["Ca", "1e", 0.5, 0.5, 0], ["Sc", "1f", 0, 0.5, 0.5], ["Zr", "1g", 0.5, 0, 0.5], ["As", "2m", 0.2429, 0, 0.7238], ["As", "2n", 0.2596, 0.5, 0.2753]], "relaxed_in": "r²SCAN", "starting_structure": "a calculated one from the Alexandria database"}, "ground_state": {"method": "r²SCAN", "program": "our DFT code", "energy_above_hull_meV_per_atom": 45, "magnetic_order": "none"}, "run_times": {"this_property": ["Our DFT code, r²SCAN single point with Bader charges (8 atoms, 480 k-points): 12 s on 16 vCPUs (AMD EPYC)."]}}